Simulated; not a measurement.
{"formula": "ZrSiO4", "space_group": "I4_1/amd", "property": "a dopant's or impurity's charge states, levels and formation energy", "of": {"defect": "interstitial Ag"}, "series": ["Guests between the atoms in ZrSiO4 (I4_1/amd)", "Ag between the atoms in different crystals"], "results": {"r²SCAN": {"method": {"name": "r²SCAN supercell at one k-point, searched from several starting structures in PBEsol, corrected for its size, and set against HSE06's band edges, with the energies of the states that are stable or nearly so from a larger supercell of 252 atoms", "program": "VASP 6.6.1 for the supercells and the alignment of the band edges, and our DFT code for the host's permittivities, gap in HSE06 and competing phases, with our own scripts for the search, the relaxations and the size correction", "known_error": "As it's run here, against 10 measured levels of interstitials (all in Si or Ge), this method was 0.08 eV off on average, or 7% of the gap (18% at worst), where guessing mid-gap is 27% off. Any that it didn't find in the gap (2) count as at its edge. That passed our mark. As it's run here, against 33 measured levels of 4d and 5d metals on a site (21 in Si or Ge), this method was 0.18 eV off on average, or 14% of the gap (35% at worst), and mostly too high, where guessing mid-gap is 26% off. Any that it didn't find in the gap (5) count as at its edge. That passed our mark. The tests of the method as it's run here weren't blind: the calculation, and our rules for which values count, were refined after results on those cases had been seen, though nothing was fitted to them. Formation energies were checked only for 8 interstitial 3d metals in Si, and were 0.43 eV (16%) from measured ones on average, and mostly too low.", "formation_energies": "They are VASP's, all lowered by 0.09 eV, which is our DFT code's difference from it on single points at a charge of +1, each with its own elements. That is because VASP's PAW files here are lighter."}, "values": {"host_band_gap_in_HSE06_eV": 6.45, "stable_charges": [3, 2, 1, -1], "further_charges_may_be_stable": true, "transition_levels": [{"charges": "+3/+2", "above_valence_band_eV": 0.53, "below_conduction_band_eV": 5.92}, {"charges": "+2/+1", "above_valence_band_eV": 1.46, "below_conduction_band_eV": 4.99}, {"charges": "+1/-1", "above_valence_band_eV": 5.22, "below_conduction_band_eV": 1.23}], "formation_energy_with_fermi_level_at_valence_band_top_eV": {"+3": -0.32, "+2": 0.21, "+1": 1.67, "0": 6.94, "-1": 12.11}, "formation_energy_with_fermi_level_in_mid_gap_eV": 4.9, "growth_for_these_energies": {"favours_the_defect": "most", "chemical_potentials_from_elements_at_0_K_eV": {"Ag": 0.0}, "in_equilibrium_with": ["elemental Ag"]}, "unpaired_electrons": {"+3": 0, "+2": 1, "+1": 0, "-1": 0}}, "bader_charges": {"method": "Bader's partition of r²SCAN's density in our DFT code, on VASP's structures and spins, in units of e. They are usually much smaller than formal charges.", "by_the_cell's_charge": {"+3": {"guest": 1.09, "nearest_neighbours": [{"element": "O", "count": 6, "mean_charge": -1.38, "in_the_perfect_crystal": -1.52}]}, "+2": {"guest": 0.88, "nearest_neighbours": [{"element": "O", "count": 6, "mean_charge": -1.45, "in_the_perfect_crystal": -1.52}]}, "+1": {"guest": 0.56, "nearest_neighbours": [{"element": "Si", "count": 1, "mean_charge": 3.31, "in_the_perfect_crystal": 3.32}, {"element": "O", "count": 5, "mean_charge": -1.49, "in_the_perfect_crystal": -1.52}]}, "−1": {"guest": -0.23, "nearest_neighbours": [{"element": "Zr", "count": 1, "mean_charge": 2.58, "in_the_perfect_crystal": 2.77}, {"element": "Si", "count": 2, "mean_charge": 3.18, "in_the_perfect_crystal": 3.32}, {"element": "O", "count": 5, "mean_charge": -1.5, "in_the_perfect_crystal": -1.52}]}, "−2": {"guest": -0.33, "nearest_neighbours": [{"element": "Zr", "count": 1, "mean_charge": 2.55, "in_the_perfect_crystal": 2.77}, {"element": "Si", "count": 2, "mean_charge": 3.16, "in_the_perfect_crystal": 3.32}, {"element": "O", "count": 5, "mean_charge": -1.51, "in_the_perfect_crystal": -1.52}]}}}, "second_code": {"method": "Our DFT code repeated the stable states in r²SCAN as single points on VASP's structures and spins, with its own PAW files and its own energies of the elements. It then searched each for a lower electronic state, with the spin free and the atoms held. The structures, the band edges, any change in a larger supercell and any hydrogen-like estimate are taken from the first calculation, so those aren't checked.", "levels_above_valence_band": {"(+3/+2)": {"VASP_eV": 0.53, "dft_eV": 0.56, "difference_as_percent_of_the_gap": 0.4}, "(+2/+1)": {"VASP_eV": 1.46, "dft_eV": 1.47, "difference_as_percent_of_the_gap": 0.1}, "(+1/−1)": {"VASP_eV": 5.22, "dft_eV": 5.26, "difference_as_percent_of_the_gap": 0.6}}, "formation_energy_from_the_elements_in_mid_gap": {"VASP_eV": 4.99, "dft_eV": 4.9, "difference_as_percent": -1.9}, "search_by_charge": {"+3": "It found no state more than 0.05 eV lower.", "+2": "It found no state more than 0.05 eV lower.", "+1": "It found no state more than 0.05 eV lower.", "−1": "It found no state more than 0.05 eV lower.", "−2": "It found no state more than 0.05 eV lower."}}, "g0w0": {"method": "Our DFT code ran G₀W₀ from r²SCAN, without spin–orbit coupling, on the host's own cell, with a k-mesh of 3×3×3, and on the defect's closed shells, with the supercell's 96 sites and one k-point. A closed shell's quasiparticle gives the level with the atoms held, and our own code corrects that for the cell's size, taking its charge as a point. VASP's energy of the relaxation that follows is added where an electron leaves, and subtracted where one arrives. A level that takes several electrons at once is the mean of its steps. These levels weren't converged in the cell's size or checked against measurements, and a d or f level can depend strongly on the functional from which G₀W₀ starts.", "host's_gap_eV": 7.19, "levels": {"(+3/+2)": {"r²SCAN's_level_as_percent_of_HSE06's_gap": 8, "G₀W₀'s_level_above_its_valence_band_eV": 0.41, "as_percent_of_its_gap": 6, "steps": [{"from_charge": 3, "to_charge": 2, "G₀W₀'s_level_with_the_atoms_held_eV": 1.3, "r²SCAN's_relaxation_energy_eV": 0.81, "change_in_a_larger_supercell_eV": -0.08}]}, "(+2/+1)": {"r²SCAN's_level_as_percent_of_HSE06's_gap": 23, "G₀W₀'s_level_above_its_valence_band_eV": 1.35, "as_percent_of_its_gap": 19, "steps": [{"from_charge": 1, "to_charge": 2, "G₀W₀'s_level_with_the_atoms_held_eV": 0.4, "r²SCAN's_relaxation_energy_eV": 0.98, "change_in_a_larger_supercell_eV": -0.03}]}, "(+1/−1)": {"r²SCAN's_level_as_percent_of_HSE06's_gap": 81, "G₀W₀'s_level_above_its_valence_band_eV": 5.63, "as_percent_of_its_gap": 78, "steps": [{"from_charge": 1, "to_charge": 0, "G₀W₀'s_level_with_the_atoms_held_eV": 6.57, "r²SCAN's_relaxation_energy_eV": 0.71, "change_in_a_larger_supercell_eV": -0.05}, {"from_charge": -1, "to_charge": 0, "G₀W₀'s_level_with_the_atoms_held_eV": 3.29, "r²SCAN's_relaxation_energy_eV": 2.07, "change_in_a_larger_supercell_eV": 0.08}]}}}}, "HSE06": {"method": {"name": "HSE06 supercell at one k-point, with the atoms relaxed from where r²SCAN left them after a search in PBEsol, and corrected for its size, with r²SCAN's changes of energy in a larger supercell of 252 atoms", "program": "Our DFT code, after the semilocal runs in VASP 6.6.1, with our own scripts for the search, the relaxations and the size correction", "known_error": "As it's run here, against 9 measured levels of interstitials (all in Si or Ge), this method was 0.13 eV off on average, or 12% of the gap (28% at worst), where guessing mid-gap is 26% off. Any that it didn't find in the gap (2) count as at its edge. That missed our pass mark, since it lacked over a fifth of the levels. It gave no value for 1 more. As it's run here, against 33 measured levels of 4d and 5d metals on a site (21 in Si or Ge), this method was 0.12 eV off on average, or 10% of the gap (32% at worst), and mostly too high, where guessing mid-gap is 26% off. Any that it didn't find in the gap (6) count as at its edge. That passed our mark. The tests of the method as it's run here weren't blind: the calculation, and our rules for which values count, were refined after results on those cases had been seen, though nothing was fitted to them."}, "values": {"host_band_gap_eV": 6.46, "stable_charges": [3, 2, 1, -1], "further_charges_may_be_stable": true, "transition_levels": [{"charges": "+3/+2", "above_valence_band_eV": 0.23, "below_conduction_band_eV": 6.23}, {"charges": "+2/+1", "above_valence_band_eV": 1.27, "below_conduction_band_eV": 5.19}, {"charges": "+1/-1", "above_valence_band_eV": 5.32, "below_conduction_band_eV": 1.14}], "capture_of_a_carrier": {"charge_before": 2, "captures": "electron", "zero_phonon_line_eV": 5.19, "relaxation_energy_eV": 1.18, "mean_phonon_energy_meV": 74, "huang_rhys_factor": null, "classical_barrier_to_nonradiative_capture_eV": 3.39, "emission_peak_if_radiative_eV": 4.0, "emission_width_at_300_K_eV": 0.74}}}, "DD-RSH-CAM": {"method": {"name": "DD-RSH-CAM supercell at one k-point, with the atoms relaxed from where r²SCAN left them after a search in PBEsol, and corrected for its size, with r²SCAN's changes of energy in a larger supercell of 252 atoms", "program": "Our DFT code, after the semilocal runs in VASP 6.6.1, with our own scripts for the search, the relaxations and the size correction", "known_error": "As it's run here, against 9 measured levels of interstitials (all in Si or Ge), this method was 0.23 eV off on average, or 20% of the gap (54% at worst), and mostly too high, where guessing mid-gap is 26% off. Any that it didn't find in the gap (2) count as at its edge. That missed our pass mark, since it lacked over a fifth of the levels. It gave no value for 1 more. As it's run here, against 31 measured levels of 4d and 5d metals on a site (21 in Si or Ge), this method was 0.17 eV off on average, or 13% of the gap (32% at worst), and mostly too high, where guessing mid-gap is 25% off. Any that it didn't find in the gap (6) count as at its edge. That passed our mark. It gave no value for 2 more. The tests of the method as it's run here weren't blind: the calculation, and our rules for which values count, were refined after results on those cases had been seen, though nothing was fitted to them."}, "values": {"host_band_gap_eV": 8.0, "stable_charges": [3, 2, 1, 0, -1], "further_charges_may_be_stable": true, "transition_levels": [{"charges": "+3/+2", "above_valence_band_eV": 0.91, "below_conduction_band_eV": 7.09}, {"charges": "+2/+1", "above_valence_band_eV": 2.14, "below_conduction_band_eV": 5.86}, {"charges": "+1/0", "above_valence_band_eV": 6.4, "below_conduction_band_eV": 1.6}, {"charges": "0/-1", "above_valence_band_eV": 6.62, "below_conduction_band_eV": 1.37}], "capture_of_a_carrier": {"charge_before": 2, "captures": "electron", "zero_phonon_line_eV": 5.86, "relaxation_energy_eV": 1.21, "mean_phonon_energy_meV": 77, "huang_rhys_factor": null, "classical_barrier_to_nonradiative_capture_eV": 4.49, "emission_peak_if_radiative_eV": 4.65, "emission_width_at_300_K_eV": 0.75}}}}, "formation_energy_from_the_elements_in_mid_gap": {"about": "The guest comes from its element at 0 K, and any atom that it replaces returns to its own, so no compound limits their chemical potentials. The Fermi level is in the middle of HSE06's gap, and each method has its own lowest charge there. The elements have r²SCAN's structures and magnetic orders in each method, but for weak moments and moves worth under 0.05 eV, and any change that r²SCAN found in a larger supercell is added in each. Unless it's noted otherwise, the r²SCAN and rev-vdW-DF2 values are VASP's, shifted by our DFT code's difference from it on single points in r²SCAN. The HSE06 value comes from the same code and supercells as its levels, with no dispersion forces. The rev-vdW-DF2 value comes from single points in VASP on r²SCAN's structures and spins, at each charge within 0.5 eV of the lowest in r²SCAN. HSE06's and rev-vdW-DF2's formation energies haven't been checked against measurements.", "r²SCAN": {"program": "VASP, shifted towards our DFT code", "charge": 1, "energy_eV": 4.9}, "HSE06": {"program": "our DFT code", "charge": 1, "energy_eV": 4.97, "by_charge_with_fermi_level_at_valence_band_top_eV": {"+3": 0.24, "+2": 0.47, "+1": 1.74, "−1": 12.38}}, "rev-vdW-DF2": {"program": "VASP, shifted towards our DFT code", "charge": 1, "energy_eV": 4.84}, "agreement": {"on_the_sign": "they agree", "spread_eV": 0.13, "spread_as_percent_of_the_mean_size": 3}}, "explaining_quantities": {"about": "These are for the first supercell, and the charges that came out stable, except those whose energy is only an estimate. Each functional relaxes from the last one's structure, and stops once it's predicted to gain under 8 meV more (16 in r²SCAN, after its first step), so distances may be a few hundredths of an Å off its own minimum, or still the last one's. One k-point can split bonds that should be equal, by as much as 6% for a soft centre in a narrow gap, and so a splitting of that size doesn't show a real distortion. A guest's move off its site may be false too. Orbitals are Kohn–Sham ones at the supercell's one k-point, which misses the band edges, and count from that functional's own valence-band top with no correction for the cell's charge, so they aren't transition levels. The nearest atoms needn't all be bonded.", "host_band_edges_on_r²SCAN's_structure_with_the_mean_potentials_aligned": {"r²SCAN": {"valence_band_top_eV": 0.0, "conduction_band_bottom_eV": 5.23}, "HSE06": {"valence_band_top_eV": -0.82, "conduction_band_bottom_eV": 5.63}}, "host_static_permittivity_in_r²SCAN_principal_values": [11.9, 12.6, 12.6], "r²SCAN": {"moments_and_shares": "within VASP's atomic spheres", "by_charge": {"+3": {"nearest_atoms_Å": {"O": [1.95, 1.95, 2.21, 2.26, 2.27, 2.28]}, "largest_move_of_a_host_atom_Å": 0.29, "the_cell's_moment_μB": 0, "highest_filled_orbital": {"eV": -0.1, "percent_on_the_guest": 6}, "lowest_empty_orbital": {"eV": 0.54, "percent_on_the_guest": 39}}, "+2": {"nearest_atoms_Å": {"O": [2.03, 2.03, 2.29, 2.29, 2.3, 2.33]}, "largest_move_of_a_host_atom_Å": 0.35, "the_cell's_moment_μB": 1, "moment_on_the_guest_μB": 0.4, "highest_filled_orbital": {"eV": 0.41, "percent_on_the_guest": 38}, "lowest_empty_orbital": {"eV": 1.24, "percent_on_the_guest": 48}}, "+1": {"nearest_atoms_Å": {"O": [2.14, 2.14, 2.19, 2.2, 2.6, 2.63], "Si": [2.51], "Zr": [2.66]}, "largest_move_of_a_host_atom_Å": 0.34, "the_cell's_moment_μB": 0, "highest_filled_orbital": {"eV": 0.78, "percent_on_the_guest": 48}, "lowest_empty_orbital": {"eV": 4.93, "percent_on_the_guest": 7}}, "-1": {"nearest_atoms_Å": {"O": [2.26, 2.28, 2.36, 2.56, 2.7, 2.78, 2.78], "Si": [2.3, 2.69], "Zr": [2.55, 2.78]}, "largest_move_of_a_host_atom_Å": 1.44, "the_cell's_moment_μB": 0, "highest_filled_orbital": {"eV": 2.62, "percent_on_the_guest": 31}, "lowest_empty_orbital": {"eV": 5.0, "percent_on_the_guest": 3}}, "-2": {"is_settled": false, "nearest_atoms_Å": {"O": [2.26, 2.33, 2.46, 2.62, 2.67], "Si": [2.3, 2.72], "Zr": [2.56]}, "largest_move_of_a_host_atom_Å": 1.43, "the_cell's_moment_μB": 1, "moment_on_the_guest_μB": 0.04, "highest_filled_orbital": {"eV": 4.57, "percent_on_the_guest": 8}, "lowest_empty_orbital": {"eV": 5.23, "percent_on_the_guest": 5}}}}, "HSE06": {"moments_and_shares": "Hirshfeld's and Voronoi's, in our DFT code", "by_charge": {"+3": {"nearest_atoms_Å": {"O": [1.92, 1.93, 2.18, 2.23, 2.25, 2.28]}, "largest_move_of_a_host_atom_Å": 0.27, "the_cell's_moment_μB": 0, "highest_filled_orbital": {"eV": -0.1, "percent_on_the_guest": 3}, "lowest_empty_orbital": {"eV": 1.61, "percent_on_the_guest": 37}}, "+2": {"nearest_atoms_Å": {"O": [2.01, 2.01, 2.28, 2.29, 2.29, 2.32]}, "largest_move_of_a_host_atom_Å": 0.33, "the_cell's_moment_μB": 1, "moment_on_the_guest_μB": 0.44, "highest_filled_orbital": {"eV": 0.35, "percent_on_the_guest": 28}, "lowest_empty_orbital": {"eV": 2.47, "percent_on_the_guest": 45}}, "+1": {"nearest_atoms_Å": {"O": [2.13, 2.13, 2.18, 2.19, 2.6, 2.62], "Si": [2.5], "Zr": [2.65]}, "largest_move_of_a_host_atom_Å": 0.33, "the_cell's_moment_μB": 0, "highest_filled_orbital": {"eV": 0.74, "percent_on_the_guest": 37}, "lowest_empty_orbital": {"eV": 6.15, "percent_on_the_guest": 4}}, "-1": {"nearest_atoms_Å": {"O": [2.24, 2.28, 2.37, 2.54, 2.69, 2.8], "Si": [2.3, 2.67], "Zr": [2.57]}, "largest_move_of_a_host_atom_Å": 1.46, "the_cell's_moment_μB": 0, "highest_filled_orbital": {"eV": 3.09, "percent_on_the_guest": 25}, "lowest_empty_orbital": {"eV": 6.18, "percent_on_the_guest": 5}}, "-2": {"is_settled": false, "nearest_atoms_Å": {"O": [2.25, 2.33, 2.45, 2.61, 2.66], "Si": [2.3, 2.7], "Zr": [2.57]}, "largest_move_of_a_host_atom_Å": 1.44, "the_cell's_moment_μB": 1, "moment_on_the_guest_μB": 0.07, "highest_filled_orbital": {"eV": 5.12, "percent_on_the_guest": 8}, "lowest_empty_orbital": {"eV": 6.37, "percent_on_the_guest": 7}}}}, "DD-RSH-CAM": {"moments_and_shares": "Hirshfeld's and Voronoi's, in our DFT code", "by_charge": {"+3": {"nearest_atoms_Å": {"O": [1.9, 1.9, 2.15, 2.22, 2.24, 2.28]}, "largest_move_of_a_host_atom_Å": 0.27, "the_cell's_moment_μB": 0, "highest_filled_orbital": {"eV": -0.07, "percent_on_the_guest": 5}, "lowest_empty_orbital": {"eV": 3.22, "percent_on_the_guest": 40}}, "+2": {"nearest_atoms_Å": {"O": [2.01, 2.01, 2.28, 2.28, 2.29, 2.31]}, "largest_move_of_a_host_atom_Å": 0.33, "the_cell's_moment_μB": 1, "moment_on_the_guest_μB": 0.49, "highest_filled_orbital": {"eV": 0.15, "percent_on_the_guest": 20}, "lowest_empty_orbital": {"eV": 4.17, "percent_on_the_guest": 49}}, "+1": {"nearest_atoms_Å": {"O": [2.12, 2.12, 2.18, 2.18, 2.6, 2.62], "Si": [2.51]}, "largest_move_of_a_host_atom_Å": 0.32, "the_cell's_moment_μB": 0, "highest_filled_orbital": {"eV": 0.75, "percent_on_the_guest": 34}, "lowest_empty_orbital": {"eV": 7.69, "percent_on_the_guest": 4}}, "0": {"nearest_atoms_Å": {"O": [2.14, 2.18, 2.21, 2.32, 2.48], "Si": [2.55], "Zr": [2.65]}, "largest_move_of_a_host_atom_Å": 0.46, "the_cell's_moment_μB": 1, "moment_on_the_guest_μB": 0.1, "highest_filled_orbital": {"eV": 5.46, "percent_on_the_guest": 11}, "lowest_empty_orbital": {"eV": 7.78, "percent_on_the_guest": 7}}, "-1": {"nearest_atoms_Å": {"O": [2.25, 2.29, 2.38, 2.53, 2.68, 2.79, 2.81], "Si": [2.31, 2.7], "Zr": [2.58, 2.81]}, "largest_move_of_a_host_atom_Å": 1.49, "the_cell's_moment_μB": 0, "highest_filled_orbital": {"eV": 3.71, "percent_on_the_guest": 26}, "lowest_empty_orbital": {"eV": 7.72, "percent_on_the_guest": 5}}, "-2": {"is_settled": false, "nearest_atoms_Å": {"O": [2.26, 2.32, 2.45, 2.56, 2.65], "Si": [2.31, 2.72], "Zr": [2.59]}, "largest_move_of_a_host_atom_Å": 1.46, "the_cell's_moment_μB": 1, "moment_on_the_guest_μB": 0.06, "highest_filled_orbital": {"eV": 5.53, "percent_on_the_guest": 6}, "lowest_empty_orbital": {"eV": 7.85, "percent_on_the_guest": 7}}, "-4": {"is_settled": false, "nearest_atoms_Å": {"Si": [2.39, 2.4], "O": [2.54, 2.54, 2.57, 2.57], "Zr": [2.75, 2.75]}, "largest_move_of_a_host_atom_Å": 1.4, "the_cell's_moment_μB": 1, "moment_on_the_guest_μB": 0.08, "highest_filled_orbital": {"eV": 5.74, "percent_on_the_guest": 11}, "lowest_empty_orbital": {"eV": 7.77, "percent_on_the_guest": 7}}, "-5": {"is_settled": false, "nearest_atoms_Å": {"Si": [2.4, 2.4], "O": [2.56, 2.57, 2.69, 2.72], "Zr": [2.73, 2.73, 2.94, 2.94]}, "largest_move_of_a_host_atom_Å": 1.41, "the_cell's_moment_μB": 0, "highest_filled_orbital": {"eV": 5.87, "percent_on_the_guest": 14}, "lowest_empty_orbital": {"eV": 7.83, "percent_on_the_guest": 8}}}}}, "structure": {"host": {"relaxed_in": "r²SCAN", "relaxed_by": "our DFT code", "origin_choice": 2, "cell": {"a": 6.623, "c": 5.988}, "sites": [["Zr", "4a", 0, 0.75, 0.125], ["Si", "4b", 0, 0.25, 0.375], ["O", "16h", 0, 0.066, 0.1958]], "starting_structure": "a measured one from the Crystallography Open Database"}, "defect_in_r²SCAN": {"supercell_vectors_Å": [[6.623, -6.623, 5.988], [6.623, 6.623, 5.988], [-6.623, -6.623, 5.988]], "the_16_nearest_atoms_from_the_guest_by_charge_Å": {"+3": [["O", 0.19, 1.93, 0.21], ["O", 0.19, -1.93, -0.23], ["O", 1.4, -0.47, 1.65], ["O", 1.4, 0.47, -1.71], ["O", -1.89, 0.43, -1.17], ["O", -1.93, -0.43, 1.14], ["Si", 1.57, -1.86, 0.77], ["Si", 1.56, 1.85, -0.82], ["Zr", -2.11, 1.8, 0.78], ["Zr", -2.11, -1.8, -0.81], ["O", -0.71, 1.64, 2.58], ["O", -0.71, -1.64, -2.62], ["O", 2.63, 1.75, 0.36], ["O", 2.63, -1.75, -0.4], ["Zr", 1.44, 1.74, 2.3], ["Zr", 1.44, -1.73, -2.34]], "+2": [["O", 0.25, 2.0, 0.22], ["O", 0.25, -2.0, -0.26], ["O", -1.91, 0.43, -1.18], ["O", -1.94, -0.43, 1.15], ["O", 1.46, -0.49, 1.7], ["O", 1.46, 0.49, -1.75], ["Si", 1.58, -1.85, 0.76], ["Si", 1.57, 1.84, -0.81], ["Zr", -2.04, 1.79, 0.76], ["Zr", -2.04, -1.79, -0.8], ["O", -0.67, 1.64, 2.58], ["O", -0.67, -1.64, -2.63], ["O", 2.68, 1.73, 0.34], ["Zr", 1.47, 1.72, 2.28], ["O", 2.68, -1.73, -0.39], ["Zr", 1.48, -1.72, -2.32]], "+1": [["O", 2.06, 0.37, -0.46], ["O", -0.36, -2.05, 0.5], ["O", -1.87, 0.49, -1.05], ["O", -0.48, 1.86, 1.08], ["Si", -1.77, 1.77, 0.02], ["O", 0.51, -1.73, -1.88], ["O", 1.74, -0.5, 1.91], ["Zr", 1.88, -1.88, 0.02], ["Si", 1.81, 1.62, -1.5], ["Si", -1.61, -1.8, 1.53], ["Zr", -1.65, -1.8, -1.52], ["Zr", 1.8, 1.65, 1.55], ["O", 0.51, 1.54, -2.48], ["O", -1.54, -0.5, 2.51], ["O", -2.79, -1.74, 0.42], ["O", 1.75, 2.8, -0.39]], "-1": [["O", 2.15, 0.26, 0.65], ["O", 0.75, -1.99, -0.83], ["Si", -1.53, 1.37, 1.04], ["O", 0.93, 1.59, -1.48], ["Zr", -1.51, -2.01, -0.4], ["O", -0.11, -2.04, 1.54], ["Si", 2.16, 1.54, -0.41], ["O", -0.19, 1.53, 2.21], ["O", -1.45, -0.68, -2.27], ["O", -2.7, 0.64, -0.07], ["Zr", -1.46, 1.47, -1.86], ["Zr", 2.0, -1.95, 1.13], ["O", -1.37, 2.71, 0.07], ["Si", 1.98, -1.91, -1.89], ["O", 2.06, 2.69, 0.72], ["Si", -1.33, -1.93, 2.61]], "-2, not settled": [["O", -2.16, 0.38, -0.51], ["Si", 1.57, 1.41, -0.9], ["O", -0.67, -1.99, 1.02], ["O", -0.87, 1.64, 1.62], ["Zr", 1.55, -1.97, 0.51], ["O", 0.26, -2.2, -1.41], ["O", 0.24, 1.63, -2.09], ["Si", -2.1, 1.63, 0.55], ["Zr", -1.88, -1.86, -0.98], ["O", 2.75, 0.71, 0.2], ["O", 1.47, -0.63, 2.38], ["Zr", 1.49, 1.52, 1.96], ["O", 1.42, 2.78, 0.05], ["Si", -1.92, -1.87, 2.03], ["Si", 1.42, -1.91, -2.48], ["Zr", -1.87, 1.52, -2.48]]}}}, "notes": {"on all the methods": ["Charges from +3 to −5 were calculated, in a supercell of 96 atoms whose images lie 11.1 Å apart. There, at one mean-value k-point, away from Γ, VASP relaxed 138 defect structures with PBEsol, and then, with r²SCAN, the best at each charge that the defect held. A relaxation stops, often at its first step in the second functional, once it is predicted to gain under 4 meV more in the first or 8 meV in the second (16 after its first step), and that gain is counted. One that runs out of steps may have up to 50 meV left. The size correction (after Kumagai and Oba) uses a static permittivity of 11.9 to 12.6 by axis. Of the structures in PBEsol, 84 began from random places, at charges of +3, +2, +1, 0, −1, −2, −3, −4 and −5, and five of these came to no usable end. Where PBEsol left other forms near the best there, the lowest few were relaxed in r²SCAN too. Last, 16 in PBEsol began from the best structure of a nearby charge. That stage found no clearly lower state that is counted.", "Only its likeliest places and some random ones were calculated, so a lower one may have been missed.", "A guest that takes a host atom's site, and leaves that atom between the others, can count as this defect too, but the search often misses such forms. The values aren't compared with those of the two as separate defects, which may cost less.", "Only the nearest neighbours are listed, so longer bonds may be left out.", "Every value leaves out spin–orbit coupling, which in r²SCAN hardly changes the host's gap.", "The host was relaxed with its symmetry kept. On a coarser k-mesh that both codes took, VASP's gap with the supercell's PAW files differs from our DFT code's in HSE06 by +0.007 eV (+0.1%), and in DD-RSH-CAM by +0.024 eV (+0.3%).", "DD-RSH-CAM's share of exact exchange comes from the electronic permittivity in r²SCAN, and wasn't made self-consistent. Fitted to the screening in the random-phase approximation on r²SCAN's bands, its inverse range is 1.47 Å⁻¹.", "The search can still miss a lower structure. In 91 settled defects of a random sample, twelve further random starting structures at each charge that they held lowered the least energy at some Fermi level by over 0.1 eV in 11, in r²SCAN's first supercell. The median of those falls was 0.4 eV (17% of the gap), and the largest 1.9 eV. Counting unstable charges too, 27 of 424 states fell by over 0.1 eV. This record's values include no such further random structures.", "To scale any error here, 0.1 eV is 1.6% of this crystal's gap in HSE06. The tests and other runs of ours that the methods' notes cite mostly used earlier builds of the programs."], "on r²SCAN": ["Aligned by the mean electrostatic potential, HSE06's valence-band top lies 0.82 eV below r²SCAN's, and its conduction-band bottom 0.40 eV above r²SCAN's, whose gap is 5.23 eV with the supercell's settings. Unless it is said below, a deep level stays put while those edges move, so its depth changes by that edge's shift.", "With r²SCAN, VASP also relaxed the states that are stable or nearly so in a larger supercell, of 252 atoms whose images lie 14.5 Å apart, and corrected them likewise. That changed their energies by +0.04 eV at +3, −0.04 eV at +2, −0.07 eV at +1, −0.11 eV at 0, −0.03 eV at −1, −0.03 eV at −2, +0.02 eV at −3 and +0.08 eV at −4. The results include those changes, while the structures and the relaxation that follows a capture are the first cell's. Any other charge takes the change of the nearest one that was repeated. Counting from the valence-band top, the first cell alone gave (+3/+2) at 0.62 eV; (+2/+1) at 1.49 eV; (+1/−1) at 5.20 eV; (−1/−2) at 5.99 eV. Not all of that is settled.", "The level (+1/−1) takes more than one electron at once, but there the charge 0 lies 0.05 eV higher, so near that a negative U isn't shown.", "At a charge of +1, it has 5 O at 2.14 to 2.60 Å and 1 Si at 2.51 Å. At a charge of +2, with one unpaired electron and 41% of the atoms' spin on one Ag, it has 6 O at 2.03 to 2.33 Å. At a charge of +3, it has 6 O at 1.95 to 2.28 Å. At a charge of −1, it has 5 O at 2.26 to 2.70 Å, 2 Si at 2.30 to 2.69 Å and 1 Zr at 2.55 Å, and one O atom has moved 1.4 Å away from it. At a charge of −2, with one unpaired electron and 52% of the atoms' spin on one Zr, it has 5 O at 2.26 to 2.67 Å, 2 Si at 2.30 to 2.72 Å and 1 Zr at 2.56 Å, and one O atom has moved 1.4 Å away from it.", "At a charge of −3 it or the atoms near it can rearrange, but the best such structure that was found misses being stable by 0.22 eV where it comes nearest: it has 2 Si at 2.38 Å, 4 O at 2.46 to 2.55 Å and 4 Zr at 2.73 to 3.08 Å, and 2 O atoms have moved 1.4 Å away from it.", "Of that relaxation, 0.34 eV is the correction for the cell's size, mostly for the ions' polarisation beyond it. The motion and its forces are only those within the cell. By the forces that set off that motion, the phonons' mean energy is 74 meV. That makes the band 0.67 eV wide at half its height in the cold, and 0.71 eV at 300 K. The two states' parabolas cross 3.4 eV up, which is the classical barrier to capture without light. Any error in HSE06's gap passes into these energies. Stiff modes rule the phonons' mean energy, and far softer ones the atoms' motion, so that Huang–Rhys factor can't be trusted. This isn't the light of a transition within Ag's own d or f shells, which wasn't calculated. The electron is taken from its band's edge, though by this method it first traps itself in this crystal, by 0.57 eV, which would lower the zero-phonon line by as much. In our tests of an earlier version of this method in GaN, emission peaks were 0.15 to 0.9 eV too low, or 4 to 26% of its gap.", "Where Ag has a partly filled d or f shell, its levels are less sure, since r²SCAN misplaces such a shell.", "A charge more negative than −1 would be unusual for this defect, and isn't counted. Its last electrons may be trapped on the host's atoms beside it. Whether a charge more negative than −1 is stable isn't known, since that turns on an energy that this method can't give.", "These numbers aren't settled, and are only for information. With the Fermi level at the valence-band top, the formation energy came out at 18.09 eV at a charge of −2, 24.75 eV at −3, 31.14 eV at −4 and 37.94 eV at −5. Counted from the valence-band top, the runs put the level (−1/−2) at 5.98 eV.", "With the Fermi level less than 0.11 eV above the valence-band top its energy is below zero, so it would form until it had pushed the Fermi level back.", "The size correction reaches 1.9 eV in the first supercell, so the energy at a charge of +3 is less sure. The level (+3/+2) lies inside r²SCAN's own valence band, and would leave the gap if it moved with that edge to HSE06's. HSE06 often makes so wide a gap too narrow, by a few tenths of an eV or, in the widest, by over 2 eV, so levels may lie further from one edge or both than is given, and one just inside the true gap may be missed. The edges' error also passes into the formation energies of charged states, and of those with a shallow or localised carrier.", "The chemical potentials rest on energies at 0 K in r²SCAN, by our DFT code, of the elements, the host and any competing phases, each relaxed within its symmetry and searched for lower magnetic states in small cells. Those phases were picked from lists of known and predicted crystals by earlier calculations and learned potentials' estimates, so one may have been missed. Unmeasured cells that seem to be only the host with a little of the guest weren't counted.", "No charge more positive than +3 was calculated, though it may reach one, so a level may be missing, and the formation energy too high."], "on HSE06": ["Our DFT code then relaxed the perfect cell and nine of the defect's structures in HSE06, on the same lattice. The perfect cell's atoms moved by up to 0.01 Å, which gained 0.01 eV, and the defect's structures were given the same moves beforehand. The valence-band top and the gap of 6.46 eV are HSE06's by our DFT code for the crystal's own cell, whose atoms were relaxed likewise, but on a k-mesh and with its symmetry kept. That widened the gap by 0.01 eV.", "The study in r²SCAN has these doubts. A charge more negative than −1 would be unusual for this defect, and isn't counted. Its last electrons may be trapped on the host's atoms beside it. Whether a charge more negative than −1 is stable isn't known, since that turns on an energy that this method can't give. The hybrid started only from its structures, so a level beside a charge of −2 isn't settled here either.", "At each structure's end our DFT code searched for a lower electronic state, with the net spin free. The atoms were held in that search, so it can miss a state that is lower only once they have moved. For the states that count it found none more than 0.03 eV lower.", "With r²SCAN, VASP also relaxed the states that are stable or nearly so in a larger supercell, of 252 atoms whose images lie 14.5 Å apart, and corrected them likewise. That changed their energies by +0.04 eV at +3, −0.04 eV at +2, −0.07 eV at +1, −0.11 eV at 0, −0.03 eV at −1, −0.03 eV at −2, +0.02 eV at −3 and +0.08 eV at −4. HSE06 wasn't run in that cell, and its energies at those charges are given the same changes. Any other charge takes the change of the nearest one that was repeated.", "As the Fermi level rises through the gap, the defect's charge seems to go from +3 to +2, then +1, then −1, then −2. (+3/+2) lies 0.23 eV above the valence-band top and 6.23 eV below the conduction-band bottom. (+2/+1) lies 1.27 eV above the valence-band top and 5.19 eV below the conduction-band bottom. (+1/−1) lies 5.32 eV above the valence-band top and 1.14 eV below the conduction-band bottom. It takes more than one electron at once, but there the charge 0 lies 0.06 eV higher, so near that a negative U isn't shown. (−1/−2) isn't settled, and came out 6.05 eV above the valence-band top and 0.41 eV below the conduction-band bottom.", "Counting from the valence-band top, the study from r²SCAN's energies, in HSE06's gap of 6.45 eV on r²SCAN's structure, has (+3/+2) at 0.53 eV; (+2/+1) at 1.46 eV; (+1/−1) at 5.22 eV; (−1/−2) at 5.98 eV. Not all of that study's levels are settled.", "At a charge of +1, it has 4 O at 2.13 to 2.19 Å and 1 Si at 2.50 Å. At a charge of +2, with one unpaired electron and 44% of the atoms' spin on one Ag, it has 6 O at 2.01 to 2.32 Å. At a charge of +3, it has 6 O at 1.92 to 2.28 Å. At a charge of −1, it has 5 O at 2.24 to 2.69 Å, 2 Si at 2.30 to 2.67 Å and 1 Zr at 2.57 Å, and one O atom has moved 1.5 Å away from it. At a charge of −2, with one unpaired electron and 56% of the atoms' spin on one Zr, it has 5 O at 2.25 to 2.66 Å, 2 Si at 2.30 to 2.70 Å and 1 Zr at 2.57 Å, and one O atom has moved 1.4 Å away from it.", "At a charge of −3 it can rearrange, but the best such structure that was found misses being stable by 0.29 eV where it comes nearest: it has 2 Si at 2.38 Å, 4 O at 2.46 to 2.54 Å and 4 Zr at 2.74 to 3.07 Å, and 2 O atoms have moved 1.4 Å away from it.", "The defect's own relaxation in HSE06 gained 0.05 eV at +3, 0.01 eV at +2, 0.01 eV at +1, 0.02 eV at 0, 0.03 eV at −1, 0.03 eV at −2, 0.03 eV at −3, 0.03 eV at −4 and 0.04 eV at −5.", "At a charge of +2 the defect can capture an electron from the conduction-band bottom, which frees 5.19 eV. The atoms then move, by 8.0 amu^½ Å in mass-weighted distance, and give 1.18 eV to phonons, so the emission peaks at 4.00 eV. Of that relaxation, 0.35 eV is the correction for the cell's size, mostly for the ions' polarisation beyond it. The motion and its forces are only those within the cell. By the forces that set off that motion, the phonons' mean energy is 74 meV. That makes the band 0.70 eV wide at half its height in the cold, and 0.74 eV at 300 K. The two states' parabolas cross 3.4 eV up, which is the classical barrier to capture without light. Any error in HSE06's gap passes into these energies. Stiff modes rule the phonons' mean energy, and far softer ones the atoms' motion, so that Huang–Rhys factor can't be trusted. This isn't the light of a transition within Ag's own d or f shells, which wasn't calculated. This hybrid's light, as it's calculated here, wasn't checked against measurement.", "Where Ag has a partly filled d or f shell, its levels are less sure, since its starting structures and spins come from semilocal functionals, and a hybrid too can misplace such a shell. That near the valence-band top, and at so high a charge, (+3/+2) may not lie in the gap at all, given the error of the correction for the cell's size.", "HSE06 often makes so wide a gap too narrow, by a few tenths of an eV or, in the widest, by over 2 eV, so levels may lie further from one edge or both than is given, and one just inside the true gap may be missed."], "on DD-RSH-CAM": ["Our DFT code then relaxed the perfect cell and ten of the defect's structures in DD-RSH-CAM, on the same lattice. The perfect cell's atoms moved by up to 0.01 Å, which gained 0.12 eV, and the defect's structures were given the same moves beforehand. The valence-band top and the gap of 8.00 eV are DD-RSH-CAM's by our DFT code for the crystal's own cell, whose atoms were relaxed likewise, but on a k-mesh and with its symmetry kept. That narrowed the gap by 0.01 eV. DD-RSH-CAM's share of exact exchange falls from 100% at short range to 26% at long range, which is the inverse of the crystal's electronic permittivity, and is half way between at 0.3 Å. Where a band edge is made of d levels whose shell isn't full, DD-RSH-CAM's gap can be far too wide: by 1 to 3 eV in the monoxides from MnO to NiO (Liu et al., 2020, J. Phys.: Condens. Matter 32, 015502). In our tests it is 0.7 eV too wide in TiO₂, whose shell is empty, and in LiCoO₂, whose cobalt has no moment, it is 6.5 eV where HSE06 gives 4.2.", "The study in r²SCAN has these doubts. A charge more negative than −1 would be unusual for this defect, and isn't counted. Its last electrons may be trapped on the host's atoms beside it. Whether a charge more negative than −1 is stable isn't known, since that turns on an energy that this method can't give. The hybrid started only from its structures, so a level beside a charge of −2 isn't settled here either.", "At each structure's end our DFT code searched for a lower electronic state, with the net spin free. The atoms were held in that search, so it can miss a state that is lower only once they have moved. For the states that count it found none more than 0.03 eV lower.", "With r²SCAN, VASP also relaxed the states that are stable or nearly so in a larger supercell, of 252 atoms whose images lie 14.5 Å apart, and corrected them likewise. That changed their energies by +0.04 eV at +3, −0.04 eV at +2, −0.07 eV at +1, −0.11 eV at 0, −0.03 eV at −1, −0.03 eV at −2, +0.02 eV at −3 and +0.08 eV at −4. DD-RSH-CAM wasn't run in that cell, and its energies at those charges are given the same changes. Any other charge takes the change of the nearest one that was repeated.", "As the Fermi level rises through the gap, the defect's charge seems to go from +3 to +2, then +1, then 0, then −1, then −2, then −4, then −5. (+3/+2) lies 0.91 eV above the valence-band top and 7.09 eV below the conduction-band bottom. (+2/+1) lies 2.14 eV above the valence-band top and 5.86 eV below the conduction-band bottom. (+1/0) lies 6.40 eV above the valence-band top and 1.60 eV below the conduction-band bottom. (0/−1) lies 6.62 eV above the valence-band top and 1.37 eV below the conduction-band bottom. (−1/−2) isn't settled, and came out 7.01 eV above the valence-band top and 0.99 eV below the conduction-band bottom. (−2/−4) isn't settled, and came out 7.87 eV above the valence-band top and 0.13 eV below the conduction-band bottom. It takes more than one electron at once (negative U), and there the charge −3 lies 0.37 eV higher. (−4/−5) isn't settled, and came out 7.92 eV above the valence-band top and 0.08 eV below the conduction-band bottom.", "Counting from the valence-band top, the study from r²SCAN's energies, in HSE06's gap of 6.4 eV, has (+3/+2) at 0.53 eV; (+2/+1) at 1.46 eV; (+1/−1) at 5.22 eV; (−1/−2) at 5.98 eV. Not all of that study's levels are settled.", "At a charge of +1, it has 4 O at 2.12 to 2.18 Å and 1 Si at 2.51 Å. At a charge of +2, with one unpaired electron and 47% of the atoms' spin on one Ag, it has 6 O at 2.01 to 2.31 Å. At a charge of 0, with one unpaired electron and 60% of the atoms' spin on one Zr, it has 5 O at 2.14 to 2.48 Å and 1 Si at 2.55 Å. At a charge of +3, it has 6 O at 1.90 to 2.28 Å. At a charge of −1, it has 5 O at 2.25 to 2.68 Å, 2 Si at 2.31 to 2.70 Å and 1 Zr at 2.58 Å, and one O atom has moved 1.5 Å away from it.", "At a charge of −3 it can rearrange, but the best such structure that was found misses being stable by 0.37 eV where it comes nearest: it has 2 Si at 2.41 Å, 4 O at 2.48 to 2.53 Å and 4 Zr at 2.77 to 3.07 Å, and 2 O atoms have moved 1.4 Å away from it.", "The defect's own relaxation in DD-RSH-CAM gained 0.15 eV at +3, 0.05 eV at +2, 0.04 eV at +1, 0.12 eV at 0, 0.10 eV at −1, 0.15 eV at −2, 0.13 eV at −3, 0.13 eV at −4 and 0.16 eV at −5.", "At a charge of +2 the defect can capture an electron from the conduction-band bottom, which frees 5.86 eV. The atoms then move, by 8.0 amu^½ Å in mass-weighted distance, and give 1.21 eV to phonons, so the emission peaks at 4.65 eV. Of that relaxation, 0.37 eV is the correction for the cell's size, mostly for the ions' polarisation beyond it. The motion and its forces are only those within the cell. By the forces that set off that motion, the phonons' mean energy is 77 meV. That makes the band 0.72 eV wide at half its height in the cold, and 0.75 eV at 300 K. The two states' parabolas cross 4.5 eV up, which is the classical barrier to capture without light. Any error in DD-RSH-CAM's gap passes into these energies. Stiff modes rule the phonons' mean energy, and far softer ones the atoms' motion, so that Huang–Rhys factor can't be trusted. This isn't the light of a transition within Ag's own d or f shells, which wasn't calculated. This hybrid's light, as it's calculated here, wasn't checked against measurement.", "Where Ag has a partly filled d or f shell, its levels are less sure, since its starting structures and spins come from semilocal functionals, and a hybrid too can misplace such a shell. That near the conduction-band bottom, and at so high a charge, (−2/−4) and (−4/−5) may not lie in the gap at all, given the error of the correction for the cell's size. At a charge of −5 the correction for the cell's size is 2.9 eV. It takes the charge as a point, and hasn't been tested here at so high a charge, so what rests on that state is less sure than usual.", "The charge 0 is stable by only 0.11 eV, which is within this method's error, so it may not be stable at all.", "No charge more positive than +3 was calculated, though it may reach one, so a level may be missing, and the formation energy too high."]}, "run_times": ["HSE06 single point, with a search for lower states, in our DFT code, 2 runs (96 to 97 atoms): 330 to 385 s each on 8 vCPUs (AMD EPYC, Intel Xeon).", "HSE06 relaxation, with a search for lower states, in our DFT code, 11 runs (96 to 97 atoms): 219 to 4,670 s each on 8 vCPUs (AMD EPYC, Intel Xeon).", "HSE06 band edges of the host in our DFT code (12 atoms): 14 s on 16 vCPUs (AMD EPYC).", "HSE06 relaxation of the host's own cell in our DFT code (12 atoms): 37 s on 8 vCPUs (Intel Xeon).", "HSE06 band edges of the host in our DFT code (12 atoms): 145 s on 8 vCPUs (Intel Xeon).", "DD-RSH-CAM single point, with a search for lower states, in our DFT code, 2 runs (96 to 97 atoms): 479 to 680 s each on 8 vCPUs (AMD EPYC, Intel Xeon).", "DD-RSH-CAM relaxation, with a search for lower states, in our DFT code, 12 runs (96 to 97 atoms): 500 to 13,375 s each on 8 vCPUs (AMD EPYC, Intel Xeon).", "DD-RSH-CAM band edges of the host in our DFT code (12 atoms): 18 s on 16 vCPUs (AMD EPYC).", "DD-RSH-CAM relaxation of the host's own cell in our DFT code (12 atoms): 68 s on 8 vCPUs (AMD EPYC).", "DD-RSH-CAM band edges of the host in our DFT code (12 atoms): 216 s on 8 vCPUs (Intel Xeon).", "HSE06 single point of a reference in our DFT code (1 atoms): 16 s on 8 vCPUs (AMD EPYC).", "r²SCAN single point, with a search for lower states, in our DFT code, 6 runs (96 to 97 atoms): 43 to 320 s each on 8 vCPUs (AMD EPYC, Intel Xeon).", "r²SCAN single point of a reference in our DFT code (1 atoms): 4 s on 8 vCPUs (AMD EPYC).", "G₀W₀ of the host in our DFT code (12 atoms): 8 s on 16 vCPUs (AMD EPYC).", "G₀W₀ of a doped supercell in our DFT code, 3 runs (97 atoms): 184 to 258 s each on 16 vCPUs (Intel Xeon)."]}